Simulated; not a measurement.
{"formula": "Y3SnCN", "space_group": "P-3m1", "property": "Bader charges", "method": {"name": "r²SCAN, with Bader's analysis of the density", "program": "our DFT code", "known_error": "In our tests on over 100 crystals, our DFT code's and VASP's mean charges of an element differed by 0.01 e in the median, and by about 0.3 e at most, in perchlorates, where our DFT code's match a calculation with all the electrons."}, "notes": ["Sites are numbered by element in the order of the structure's list, and are given only where an element's atoms differ by 0.05 e or more.", "A Bader charge is not an oxidation state: in a salt it's usually smaller, and in an alloy it also counts how the atoms share the space.", "Our own script averages the atoms' charges, and gives any maximum of the density on a bond between two like atoms of a non-metal or metalloid to those atoms.", "Electrons between the atoms, as in an electride, count as an atom's unless the density has a maximum there.", "The values leave out spin–orbit coupling."], "caution": "The crystal's structure or ground state is in some doubt; see the notes after the results.", "structure": {"cell": {"a": 3.557, "c": 21.522}, "sites": [["Y", "1a", 0, 0, 0], ["Y", "1b", 0, 0, 0.5], ["Y", "2d", "1/3", "2/3", 0.1253], ["Y", "2d", "1/3", "2/3", 0.3691], ["Sn", "2c", 0, 0, 0.2435], ["C", "2d", "1/3", "2/3", 0.5733], ["N", "2d", "1/3", "2/3", 0.933]], "relaxed_in": "r²SCAN", "starting_structure": "a calculated one from the Open Quantum Materials Database"}, "values": {"mean_charges_e": {"Y": 1.76, "Sn": -1.11, "C": -2.14, "N": -2.03}, "charges_of_unlike_sites_e": {"Y1": 1.87, "Y2": 1.85, "Y3": 1.73, "Y4": 1.7}, "mean_basin_volumes_Å3": {"Y": 15.0, "Sn": 36.5, "C": 19.5, "N": 17.0}}, "ground_state": {"method": "r²SCAN", "program": "our DFT code", "energy_above_hull_meV_per_atom": 118, "magnetic_order": "ferromagnetic", "kind_of_order_is_decided_in_this_method": false}, "notes_on_the_results": {"notes": ["The remaining notes are on the crystal's structure and ground state.", "The magnetic order is undecided, since the lowest states are too close to rank with confidence. DFT often gives a metal weak moments that the real one lacks, so this one's may not be real."]}, "run_times": {"this_property": ["Our DFT code, r²SCAN single point with Bader charges (12 atoms, 450 k-points, spin-polarised): 23 s on 16 vCPUs (AMD EPYC)."]}}